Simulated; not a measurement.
{"formula": "Sr3CaSb2S", "space_group": "Immm", "property": "band gap under pressure", "method": {"name": "r²SCAN+rVV10, from cells of slightly less and more volume with the shape and atoms relaxed, at 0 K", "program": "dft", "known_error": "In our tests of r²SCAN on nine mostly stiff crystals without moments, the gap's dE/d ln V was on average 1.0 eV from the measured one and its dE/dP 7 meV per GPa, though a soft crystal's error per GPa can be many times that."}, "notes": ["The slopes leave out spin–orbit coupling, which can change them.", "The remaining notes are on the crystal's structure and ground state.", "Without spin–orbit coupling, a narrow gap in r²SCAN+rVV10 of a compound of Sb, Te, Hg or Tl can be too wide as well as too narrow.", "With spin–orbit coupling a gap in r²SCAN+rVV10 is usually too narrow, so it needn't be nearer the real one than the gap without."], "structure": {"cell": {"a": 5.209, "b": 5.393, "c": 17.2}, "sites": [["Sr", "2a", 0, 0, 0], ["Sr", "4j", 0.5, 0, 0.3239], ["Ca", "2c", 0.5, 0.5, 0], ["Sb", "4j", 0.5, 0, 0.1327], ["S", "2d", 0.5, 0, 0.5]], "relaxed_in": "r²SCAN+rVV10", "starting_structure": "a calculated one from the Alexandria database"}, "values": {"gap_slope_with_pressure_meV_per_GPa": -30.0, "gap_slope_with_log_volume_eV": 1.19, "least_direct_gap_slope_with_log_volume_eV": 1.01, "hydrostatic_bulk_modulus_GPa": 39.5}, "ground_state": {"method": "r²SCAN+rVV10", "program": "dft", "energy_above_hull_meV_per_atom": 77, "band_gap_eV": 1.15, "band_gap_with_spin_orbit_eV": 1.01, "magnetic_order": "none"}, "notes_on_the_results": {"notes": ["With 2% less and more volume (steps of 0.02 in ln V), and the shape and atoms relaxed, the pressure changes by +0.82 and −0.76 GPa, which is a bulk modulus of 39.5 GPa. Each 1% of volume changes a by 0.34%, b by 0.34% and c by 0.32%.", "The r²SCAN+rVV10 gap changes by −25 meV when squeezed and by +23 meV when stretched, so dE/d ln V is 1.19 eV and dE/dP is −30.0 meV per GPa.", "The least direct gap changes by −21 meV when squeezed and by +19 meV when stretched, so its dE/d ln V is 1.01 eV and its dE/dP is −25.5 meV per GPa."]}, "run_times": {"this_property": ["r²SCAN+rVV10 relaxation in a fixed cell, 6 runs (7 atoms, 147 k-points): from 3 s (1 step) to 9 s (4 steps) on 16 vCPUs (AMD EPYC), summing to 38 s.", "r²SCAN+rVV10 single point with band energies, 3 runs (7 atoms, 36 k-points, bands at 26 k-points): 11 to 22 s each on 4 vCPUs (Intel Xeon), summing to 48 s.", "Together these used 13 vCPU-minutes."]}}